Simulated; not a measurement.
{"formula": "Nb3VW4", "space_group": "P4/mmm", "property": "plasma frequency and Fermi velocity", "method": {"name": "r²SCAN", "program": "The DFT code and BoltzTraP2 26.3.1", "known_error": "In our tests on 28 metals, its plasma frequencies missed the measured ones by 13% in the median and were mostly too high, most of all in the magnets Fe and FeSn, at 1.7 and 2.6 times the measured."}, "notes": ["BoltzTraP2 interpolated the bands from 6765 irreducible k-points. The sums over the Fermi surface are at 300 K, without spin–orbit coupling. The plasma frequency is Drude's, unscreened. All electrons are taken to have one mean free path λ, which isn't calculated. Correlations that make electrons heavier are left out."], "values": {"plasma_frequency_eV": 7.48, "rms_fermi_velocity_1e5_m_per_s": 7.28, "resistivity_times_mean_free_path_1e-16_ohm_m2": 7.12, "lowest_plasma_frequency_eV": 6.67, "highest_plasma_frequency_eV": 7.86, "resistivity_times_mean_free_path_along_best_axis_1e-16_ohm_m2": 6.39, "resistivity_times_mean_free_path_along_worst_axis_1e-16_ohm_m2": 9.2}, "structure": {"cell": {"a": 3.191, "c": 12.749}, "sites": [["Nb", "1a", 0, 0, 0], ["Nb", "2g", 0, 0, 0.2547], ["V", "1b", 0, 0, 0.5], ["W", "2h", 0.5, 0.5, 0.1279], ["W", "2h", 0.5, 0.5, 0.3829]], "relaxed_in": "r²SCAN", "starting_structure": "a calculated one from the Alexandria database"}, "ground_state": {"method": "r²SCAN", "program": "dft", "energy_above_hull_meV_per_atom": 49, "magnetic_order": "none"}, "notes_on_the_results": {"notes": ["The plasma frequency is 7.86 eV in the ab plane and 6.67 along c, with a root mean square of 7.48. On their own k-mesh, these sums have 0.66 states per eV and atom at the Fermi level.", "The resistivity times λ is 6.39 × 10⁻¹⁶ Ω m² in the ab plane and 9.20 along c, with a harmonic mean of 7.12."]}, "run_times": {"this_property": ["r²SCAN single point with band energies, 2 runs (8 atoms, 324 k-points): 13 s (bands at 72 k-points) and 17 s (bands at 180 k-points) on 4 vCPUs (AMD EPYC).", "r²SCAN single point with band energies, 14 runs (8 atoms, 324 k-points): from 8 s (bands at 320 k-points) to 27 s (bands at 1,353 k-points) on 16 vCPUs, summing to 3.6 min.", "BoltzTraP2, band interpolation and Boltzmann transport, 5 runs (8 atoms, 12 bands): from 9 s (72 irreducible k-points) to 59 s (2,436 irreducible k-points) on 4 vCPUs (AMD EPYC), summing to 1.8 min.", "BoltzTraP2, band interpolation and Boltzmann transport (8 atoms, 12 bands, 6,765 irreducible k-points): 4.7 min on 32 vCPUs (AMD EPYC).", "Together these used 3.6 vCPU-hours."]}}